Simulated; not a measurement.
{"formula": "Rh5Sb", "space_group": "Cmmm", "property": "optical response and colour of a metal", "method": {"name": "r²SCAN", "program": "dft", "known_error": "In our tests on 21 metals, its reflectance near 633 nm missed the measured one by 4 percentage points in the median, but by 19 to 28 in copper, TiN and AuAl₂, and in an earlier test by 38 in VN."}, "notes": ["The spectrum is that of independent particles, without local fields or spin–orbit coupling. The free electrons' damping isn't calculated, but taken as 0.1 eV. The transitions between bands are smeared by 0.1 eV, and their lifetimes, which would smooth peaks and dips, are left out.", "A reflectance is a flat surface's at normal incidence, and the colour is that of its mirror reflection in daylight. They and ε are means over polarisations. The film is free-standing and has that mean ε, and the sunlight is AM1.5G. The sphere is far smaller than the wavelength, and a value for a range is a mean over photon energy.", "The lowest plasmon is taken as the first energy at which ε₁ rises through zero with an ε₂ under 2, or under 5 if that zero is sharp. The strongest peak of energy loss can lie far higher. Over 8 eV ε₁ often grazes zero, so the plasmon can be many eV wide, and another zero could have counted. Its energy hasn't been tested against measurement."], "structure": {"cell": {"a": 3.901, "b": 11.52, "c": 3.908}, "sites": [["Rh", "2a", 0, 0, 0], ["Rh", "4i", 0, 0.329, 0], ["Rh", "4j", 0, 0.1671, 0.5], ["Sb", "2c", 0.5, 0, 0.5]], "relaxed_in": "r²SCAN", "starting_structure": "a calculated one from the Alexandria database"}, "values": {"unscreened_plasma_energy_of_free_electrons_eV": 4.23, "least_unscreened_plasma_energy_over_polarisations_eV": 3.14, "polarisation_of_plasmon_and_onset": "along a", "lowest_plasmon_eV": 23.72, "interband_onset_eV": null, "reflectance_percent": {"450 nm": 64, "550 nm": 66, "633 nm": 69, "650 nm": 70}, "permittivity_at_633_nm": {"ε1": -14, "ε2": 30}, "interband_ε2": {"0.5 eV": 112, "0.75 eV": 89, "1 eV": 74, "1.25 eV": 65, "1.5 eV": 47, "2 eV": 29, "3 eV": 19, "5 eV": 6.4}, "plasmonic_quality_−ε1/ε2_at_633_nm": 0.44, "colour_CIELAB": {"L*": 85, "a*": 1, "b*": 2, "C*": 2}, "sunlight_absorbed_by_an_opaque_piece_percent": 29, "daylight_through_a_10_nm_film_percent": 15, "width_of_hyperbolic_range_eV": 0.0, "absorption_of_a_small_sphere_in_water_um2_per_um3": {"400 to 700 nm": 10, "700 to 1350 nm": 2.6}, "mean_interband_ε2_from_800_to_2500_nm": 75}, "ground_state": {"method": "r²SCAN", "program": "dft", "energy_above_hull_meV_per_atom": 56, "magnetic_order": "none"}, "notes_on_the_results": {"notes": ["The free electrons' plasma energy is 4.23 eV (4.9 along a, 3.1 along b and 4.5 along c). The plasmon is given for light polarised along a, where the crystal conducts best. That polarisation's ε₁ first rises through zero at 9.44 eV, but with an ε₂ of 3.1 that is too damped to count as a plasmon. With such a loss a zero counts only if its width is under a fifth of its energy, and this one's width is 8.43 eV. The lowest zero that is sharp, or has little loss, is the plasmon at 23.72 eV.", "For light polarised along a, the ε₂ of the transitions between bands is already over 1 at 0.3 eV, the lowest energy that is looked at, so no onset is given. A clear window, in which it stays under 1 just above the plasmon, is looked for only where the plasmon lies under 5 eV.", "At 633 nm, depending on the polarisation, it reflects 68% along a, 69% along b and 70% along c, a contrast of 2 points.", "The absorption of a small sphere of it in water has no strong, clear peak between 0.5 and 5 eV, but rises to 84 μm² per μm³ by 5 eV. The sphere's plasmon needs ε₁ near −3.5 and a small ε₂.", "From 0.37 eV to 1.00 eV, ε₁ is negative for one polarisation and positive for another. But to count as hyperbolic it has to be larger in size than ε₂ in both, and no such range is 0.05 eV wide. Within that stretch it comes nearest at 0.78 eV, where ε is −30 + 88i along a, 36 + 96i along b and −33 + 88i along c."]}, "run_times": {"this_property": ["r²SCAN single point with independent-particle optics (6 atoms, 672 k-points, 336-point k-mesh for the optics, 105 bands, k·p interpolation between the k-points): 68 s on 4 vCPUs (AMD EPYC)."]}}